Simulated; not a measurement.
{"series": "elimination from an adsorbed fragment, as the site changes (reaction: GeH₃* + H* → GeH₂* + H₂(g); crystal: Ge; face: (001)-2×1; cover of the other sites: H)", "what_changes": "the site", "about": "These values are gathered from the members' own records, and the series may have further members that aren't given here. A pair of members is compared in the methods that have both. The methods disagree on it if two put it in opposite orders, each by more than any stated margin, and it's otherwise too close to tell if one is within that margin. Signs are counted likewise. A percentage is null where the mean size is within the margin. Agreement between methods doesn't show that they're right.", "quantities": [{"quantity": "the largest rise on the whole way from the reactants to the products, any desorption included, in eV", "methods_and_checks": ["Plane-wave PAW DFT on slabs in the DFT code, with no zero-point terms. A learned potential proposed the structures, r²SCAN+rVV10 converged them, and any other method is a single point on those. This sort of step hasn't been checked against measurements. Where 17 of our saddles' energies from the gas were set against experiments, mostly for small molecules on silicon and metals, r²SCAN+rVV10 was off by 0.38 eV on average (70% of their mean size), and too low in 16. On the same structures the error was 0.30 eV (55%) in rev-vdW-DF2, 0.28 eV (51%) in RPBE. RPBE has no dispersion term, so can put a state that dispersion binds, as it does a large adsorbed molecule, far too high. The methods' agreement is therefore also counted without it. A value “on a cluster” is a hybrid's on the slab, corrected to the named method on a cluster that is cut from it, and so isn't independent of that hybrid's."], "members": [{"member": "at neighbouring atoms of two dimers in one row (Ge–GeH₃ and Ge–H)", "note": "No saddle was found. Its own record lists a doubt.", "r²SCAN+rVV10": 2.22, "CCSD(T) on a cluster": 2.36, "HSE06-D3(BJ)": 2.21, "rev-vdW-DF2": 1.75, "RPBE": 1.88, "ωB97M-V on a cluster": 2.29}, {"member": "at the two atoms of one dimer (Ge–GeH₃ and Ge–H)", "note": "Its own record lists a doubt.", "r²SCAN+rVV10": 2.09, "HSE06-D3(BJ)": 2.06, "rev-vdW-DF2": 1.66, "RPBE": 1.73, "ωB97M-V on a cluster": 2.25}], "agreement": {"margin": 0.03, "all methods but CCSD(T) on a cluster and RPBE and ωB97M-V on a cluster": {"on_each_member's_sign": {"agree": 2, "disagree": 0}, "on_each_pair's_order": {"agree": 1, "disagree": 0}}, "all methods": {"on_each_member's_sign": {"agree": 2, "disagree": 0}, "on_each_pair's_order": {"agree": 1, "disagree": 0}}, "HSE06-D3(BJ) against r²SCAN+rVV10": {"on_each_member's_sign": {"agree": 2, "disagree": 0}, "on_each_pair's_order": {"agree": 1, "disagree": 0}, "mean_difference": -0.02, "mean_absolute_difference_as_percent_of_the_mean_size": 0.9, "mean_absolute_difference_in_changes_between_members_as_percent_of_their_mean_size": 15.4}, "rev-vdW-DF2 against r²SCAN+rVV10": {"on_each_member's_sign": {"agree": 2, "disagree": 0}, "on_each_pair's_order": {"agree": 1, "disagree": 0}, "mean_difference": -0.45, "mean_absolute_difference_as_percent_of_the_mean_size": 20.9, "mean_absolute_difference_in_changes_between_members_as_percent_of_their_mean_size": 30.8}, "RPBE against r²SCAN+rVV10": {"on_each_member's_sign": {"agree": 2, "disagree": 0}, "on_each_pair's_order": {"agree": 1, "disagree": 0}, "mean_difference": -0.35, "mean_absolute_difference_as_percent_of_the_mean_size": 16.2, "mean_absolute_difference_in_changes_between_members_as_percent_of_their_mean_size": 15.4}, "ωB97M-V on a cluster against r²SCAN+rVV10": {"on_each_member's_sign": {"agree": 2, "disagree": 0}, "on_each_pair's_order": {"agree": 1, "disagree": 0}, "mean_difference": 0.115, "mean_absolute_difference_as_percent_of_the_mean_size": 5.3, "mean_absolute_difference_in_changes_between_members_as_percent_of_their_mean_size": 69.2}}}, {"quantity": "the reaction energy, in eV", "methods_and_checks": ["Plane-wave PAW DFT on slabs in the DFT code, with no zero-point terms. A learned potential proposed the structures, r²SCAN+rVV10 converged them, and any other method is a single point on those. This sort of step hasn't been checked against measurements. Where 17 of our saddles' energies from the gas were set against experiments, mostly for small molecules on silicon and metals, r²SCAN+rVV10 was off by 0.38 eV on average (70% of their mean size), and too low in 16. On the same structures the error was 0.30 eV (55%) in rev-vdW-DF2, 0.28 eV (51%) in RPBE. RPBE has no dispersion term, so can put a state that dispersion binds, as it does a large adsorbed molecule, far too high. The methods' agreement is therefore also counted without it. A value “on a cluster” is a hybrid's on the slab, corrected to the named method on a cluster that is cut from it, and so isn't independent of that hybrid's."], "members": [{"member": "at neighbouring atoms of two dimers in one row (Ge–GeH₃ and Ge–H)", "note": "Its own record lists a doubt.", "r²SCAN+rVV10": 0.91, "CCSD(T) on a cluster": 1.0, "HSE06-D3(BJ)": 0.96, "rev-vdW-DF2": 0.65, "RPBE": 0.61, "ωB97M-V on a cluster": 1.06}, {"member": "at the two atoms of one dimer (Ge–GeH₃ and Ge–H)", "note": "Its own record lists a doubt.", "r²SCAN+rVV10": 1.09, "HSE06-D3(BJ)": 1.17, "rev-vdW-DF2": 0.95, "RPBE": 0.92}], "agreement": {"margin": 0.03, "all methods but CCSD(T) on a cluster and RPBE and ωB97M-V on a cluster": {"on_each_member's_sign": {"agree": 2, "disagree": 0}, "on_each_pair's_order": {"agree": 1, "disagree": 0}}, "all methods": {"on_each_member's_sign": {"agree": 2, "disagree": 0}, "on_each_pair's_order": {"agree": 1, "disagree": 0}}, "HSE06-D3(BJ) against r²SCAN+rVV10": {"on_each_member's_sign": {"agree": 2, "disagree": 0}, "on_each_pair's_order": {"agree": 1, "disagree": 0}, "mean_difference": 0.065, "mean_absolute_difference_as_percent_of_the_mean_size": 6.5, "mean_absolute_difference_in_changes_between_members_as_percent_of_their_mean_size": 16.7}, "rev-vdW-DF2 against r²SCAN+rVV10": {"on_each_member's_sign": {"agree": 2, "disagree": 0}, "on_each_pair's_order": {"agree": 1, "disagree": 0}, "mean_difference": -0.2, "mean_absolute_difference_as_percent_of_the_mean_size": 20.0, "mean_absolute_difference_in_changes_between_members_as_percent_of_their_mean_size": 66.7}, "RPBE against r²SCAN+rVV10": {"on_each_member's_sign": {"agree": 2, "disagree": 0}, "on_each_pair's_order": {"agree": 1, "disagree": 0}, "mean_difference": -0.235, "mean_absolute_difference_as_percent_of_the_mean_size": 23.5, "mean_absolute_difference_in_changes_between_members_as_percent_of_their_mean_size": 72.2}}}]}